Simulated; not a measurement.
{"formula": "Sm2Cr2Fe15", "space_group": "R-3m", "property": "Bader charges", "method": {"name": "r²SCAN, with Bader's analysis of the density", "program": "our DFT code", "known_error": "In our tests on ten compounds of lanthanides with 4f in the core, our DFT code's charge on the lanthanide was 0.03 to 0.08 e higher than VASP's, and no other element's differed by more."}, "notes": ["Sites are numbered by element in the order of the structure's list, and are given only where an element's atoms differ by 0.05 e or more.", "A Bader charge is not an oxidation state: in a salt it's usually smaller, and in an alloy it also counts how the atoms share the space.", "Our own script averages the atoms' charges, and gives any maximum of the density on a bond between two like atoms of a non-metal or metalloid to those atoms.", "Electrons between the atoms, as in an electride, count as an atom's unless the density has a maximum there.", "The remaining notes are on the crystal's structure and ground state.", "Sm is calculated as trivalent, with its 4f electrons held in the core, so their moment and levels are left out. Its PAW file is pslibrary's, regenerated with an added f projector that was set by agreement with VASP.", "r²SCAN puts the magnetic metals Cr, Fe and Co too low in energy beside many of their compounds, so one that has been made can seem unstable, most of all where that element is among its competing phases.", "r²SCAN can give a metal moments that are too large, or that the real one lacks, and can choose the wrong order."], "caution": "The crystal's structure or ground state is in some doubt; see the notes after the results.", "values": {"mean_charges_e": {"Sm": 1.47, "Cr": 0.35, "Fe": -0.24}, "charges_of_unlike_sites_e": {"Fe1": -0.32, "Fe2": -0.18, "Fe3": -0.27}, "mean_basin_volumes_Å3": {"Sm": 17.4, "Cr": 11.9, "Fe": 13.7}}, "structure": {"cell": {"a": 8.602, "c": 12.393}, "sites": [["Sm", "6c", 0, 0, 0.3393], ["Cr", "6c", 0, 0, 0.0789], ["Fe", "9d", 0.5, 0, 0.5], ["Fe", "18f", 0.3008, 0, 0], ["Fe", "18h", 0.1659, 0.8341, 0.1738]], "relaxed_in": "r²SCAN", "starting_structure": "a calculated one from the Materials Project"}, "ground_state": {"method": "r²SCAN", "program": "our DFT code", "energy_above_hull_meV_per_atom": 106, "magnetic_order_without_4f_moments": "ferrimagnetic"}, "notes_on_the_results": {"notes": ["The remaining notes are on the crystal's structure and ground state.", "The search of magnetic orders also led to another form, with space group R-3m and 14.20 Å³ per atom, which is 7 meV per atom lower, and which the energy above the hull doesn't count."]}, "run_times": {"this_property": ["Our DFT code, r²SCAN single point with Bader charges (19 atoms, 400 k-points, spin-polarised): 97 s on 16 vCPUs (AMD EPYC)."]}}